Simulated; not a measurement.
{"formula": "ScCoSn", "space_group": "Pnma", "property": "Mössbauer parameters", "of": {"nucleus": "119Sn"}, "method": {"name": "r²SCAN", "program": "dft", "known_error": "In our tests its isomer shifts missed 27 measured ones by 0.12 mm/s on average, and its splittings were typically a quarter off, and too large for tin(II)."}, "notes": ["The parameters are for atoms at rest. Velocities are for the γ ray of 23.87 keV. The splitting has the sign of eQVzz, for the excited level's tabulated quadrupole moment Q of −132 mb (Stone, IAEA, INDC(NDS)-0833, 2021).", "The hyperfine field rests on the calculated magnetic order, leaves out its orbital and dipolar parts, and isn't given as a value. At Sb in Pd₂MnSb it was 15% too large (Phys. Rev. C 13, OSTI 7362589).", "The isomer shift is against CaSnO₃ or SnO₂, from the density at the nucleus by a straight line that is fitted to the measured shifts of 27 sites. How well it ranks similar crystals hasn't been tested.", "Spin–orbit coupling is left out, which can move the gradients at and beside Sn. In our tests it moved some heavy elements' by next to nothing, and Bi's in Bi₂Se₃ by over half.", "The gradients are those of the magnetic state, whose order, uneven filling of the orbitals or slight distortion can give a site a gradient or an asymmetry that the structure's symmetry forbids.", "The remaining notes are on the crystal's structure and ground state.", "r²SCAN puts the magnetic metals Cr, Fe and Co too low in energy beside many of their compounds, so one that has been made can seem unstable, most of all where that element is among its competing phases.", "r²SCAN can give a metal moments that are too large, or that the real one lacks, and can choose the wrong order."], "caution": "The crystal's structure or ground state is in some doubt; see the notes after the results.", "values": {"sites": {"Sn": {"isomer_shift_mm_per_s": 1.61, "quadrupole_splitting_mm_per_s": -0.75, "Vzz_1e21_V_per_m2": 8.76, "asymmetry": 0.45, "Vzz_axis": "at 84° to its shortest bond (to Co)", "contact_hyperfine_field_T": null}}}, "structure": {"cell": {"a": 6.895, "b": 4.417, "c": 7.303}, "sites": [["Sc", "4c", 0.0176, 0.25, 0.2228], ["Co", "4c", 0.3485, 0.25, 0.941], ["Sn", "4c", 0.225, 0.25, 0.6035]], "relaxed_in": "r²SCAN", "starting_structure": "a calculated one from the Materials Project"}, "ground_state": {"method": "r²SCAN", "program": "dft", "energy_above_hull_meV_per_atom": 22, "magnetic_order": "antiferromagnetic"}, "notes_on_the_results": {"notes": ["At Sn the calculation gives a contact hyperfine field of size 4.1 T.", "By Löwdin's projections, Sn's valence shell holds 1.42 s and 3.42 p electrons, of which the p orbital along the axis of Vzz holds 1.11 electrons, and the two across it 1.16 each on average. These counts move charge from anions to cations, so they compare only between sites with like neighbours, and to about 0.03 electron. In our tests an imbalance of under 0.2 electron followed the gradient poorly. In a few test crystals an s electron was worth about +3.6 mm/s of shift, and a p electron −0.4.", "The remaining notes are on the crystal's structure and ground state.", "A non-collinear magnetic order, of which none was calculated, is likely to be lower.", "In its magnetic order, a distortion strains the crystal by up to 0.5% and shifts atoms by up to 0.02 Å, which is averaged out in the structure that is given."]}, "run_times": {"this_property": ["r²SCAN single point with electric field gradients, 2 runs (24 atoms, spin-polarised): 93 s (200 k-points) and 2.9 min (420 k-points) on 16 vCPUs (AMD EPYC).", "r²SCAN single point (24 atoms, 200 k-points, spin-polarised): 1.9 min on 16 vCPUs (AMD EPYC).", "Together these used 1.7 vCPU-hours."]}}